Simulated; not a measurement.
{"formula": "CrTeS", "space_group": "P3m1", "property": "lattice thermal conductivity", "of": {"temperature_K": 600}, "method": {"name": "the phonons' Boltzmann equation with three-phonon, four-phonon and isotope scattering but none by electrons or spins, and wave-like tunnelling between branches, on forces from r²SCAN+rVV10", "program": "The DFT code, phono3py 4.13 and FourPhonon 1.3, with our own scripts for the force constants", "known_error": "In our test on six metals, against the lattice's part in published calculations that have the electrons' scattering, three came within 15% and three were about 2 to 4 times too high, and four carbides and nitrides that we checked for their high values were 4 to 9 times too high."}, "notes": ["Te and S are ordered here on sites with like surroundings, over which a real sample may mix them at random. The conductivity is the ordered model's. Scattering by disorder is left out, so the disordered alloy's may be several times lower, above all where it mixes unlike masses.", "The conductivity is a mean over directions, for the perfect lattice as it is at 0 K, whether or not that survives to this temperature.", "The force constants were fitted to the forces in 128 randomly displaced supercells, without the long-range forces of Born charges, which need a gap.", "Across weak bonds the value is the least sure: in three layered crystals, other random supercells moved it by 11 to 24%, and the ratio of the best direction to the worst by up to 37%.", "The forces are those of the ferromagnetic state that was calculated, at 0 K. Heat that the spins carry is left out, and so is their scattering of phonons. That scattering would lower the lattice's part, above all where the spins are disordered.", "The strongest bonds set the cubic forces' share, which says little of a loosely held atom.", "The carriers' medians are weighted by the heat that each mode carries, and that of the free path needn't be the product of the other two. These medians follow whichever modes still carry the heat, so more scattering can raise them.", "The carriers' speed along a direction is only its part that way, and the figures that name no direction are of the mean.", "Branches are counted from the lowest at each wavevector.", "The phonons' mesh has 5,733 wavevectors, and a listed mode's share of the heat is that of all its equivalent wavevectors together. The modes nearest Γ also stand for the longer waves that the mesh misses, so their shares, and those of the lowest frequencies, depend on the mesh.", "Tunnelling between branches is in the conductivity, and is left out of the shares of the heat and of the medians.", "The heat capacity and the diffusivity too are the vibrations' alone.", "The supercells' electrons are smeared by 0.2 eV, which weakens any anomaly that comes from the Fermi surface.", "Wavevectors q are in the reciprocal axes of the conventional cell.", "The values leave out spin–orbit coupling.", "The remaining notes are on the crystal's structure and ground state.", "Without a U, r²SCAN+rVV10 can turn an insulating sulfide or selenide with moments into a metal, as r²SCAN did GaV₄S₈ in our tests, though most such metals had no gap in HSE06 either.", "r²SCAN+rVV10 can give a metal moments that are too large, or that the real one lacks, and can choose the wrong order.", "r²SCAN's large moments on Cr made several metals' volumes over 5% too large in our tests."], "caution": "Some of these results are doubtful; see the notes after them.", "structure": {"cell": {"a": 3.476, "c": 6.317}, "sites": [["Cr", "1a", 0, 0, 0], ["Te", "1b", "1/3", "2/3", 0.304], ["S", "1c", "2/3", "1/3", 0.8152]], "relaxed_in": "r²SCAN+rVV10", "starting_structure": "a calculated one from the Alexandria database"}, "values": {"conductivity_W_per_m_K": 2.3, "conductivity_by_axis_W_per_m_K": {"a": 3.1, "b": 3.1, "c": 0.62}, "isotopically_pure_conductivity_W_per_m_K": 2.3, "conductivity_in_100_nm_grains_W_per_m_K": 1.9, "conductivity_by_axis_within_one_100_nm_grain_W_per_m_K": {"a": 2.6, "b": 2.6, "c": 0.41}, "frequency_below_which_heat_is_carried_in_100_nm_grains_cm-1": {"50%": 51, "90%": 88}, "percent_of_heat_by_the_lowest_three_branches_in_100_nm_grains": 93, "lattice_thermal_diffusivity_mm2_per_s": 1.3, "isochoric_heat_capacity_MJ_per_m3_K": 1.84, "heat_carriers": {"median_free_path_nm": 15, "median_speed_km_per_s": 1.9, "median_lifetime_ps": 6.3, "percent_of_heat_capacity_that_carries_half_the_heat": 2.5}, "heat_carriers_along_the_best_direction": {"median_speed_km_per_s": 1.6, "median_lifetime_ps": 5.6, "percent_of_heat_capacity_that_carries_half_the_heat": 1.9}, "heat_carriers_along_the_worst_direction": {"median_speed_km_per_s": 1.2, "median_lifetime_ps": 19, "percent_of_heat_capacity_that_carries_half_the_heat": 0.16}, "frequency_below_which_heat_is_carried_cm-1": {"50%": 43, "90%": 82}, "percent_of_heat_by_frequency_cm-1": {"0 to 20": 11, "20 to 40": 34, "40 to 60": 26, "60 to 80": 18, "80 to 100": 5, "100 to 120": 0, "120 to 140": 2, "over 140": 4}, "percent_of_heat_by_branch": {"1": 30, "2": 30, "3": 34, "4": 2, "5": 3, "6": 1, "7 to 9": 1}, "modes_that_carry_the_most_heat": [{"branch": 3, "at": "q = (1/21, 0, 0)", "equivalent_wavevectors": 6, "frequency_cm-1": 21, "speed_km_per_s": 4.0, "lifetime_ps": 33, "percent_of_heat": 3.4}, {"branch": 3, "at": "q = (1/21, 0, 1/13)", "equivalent_wavevectors": 6, "frequency_cm-1": 22, "speed_km_per_s": 3.6, "lifetime_ps": 39, "percent_of_heat": 2.7}, {"branch": 3, "at": "q = (0, 0, 1/13)", "equivalent_wavevectors": 2, "frequency_cm-1": 11, "speed_km_per_s": 2.6, "lifetime_ps": 180, "percent_of_heat": 2.1}, {"branch": 3, "at": "q = (1/21, 1/21, 1/13)", "equivalent_wavevectors": 12, "frequency_cm-1": 37, "speed_km_per_s": 3.6, "lifetime_ps": 14, "percent_of_heat": 1.6}, {"branch": 3, "at": "q = (0, 1/21, 1/13)", "equivalent_wavevectors": 6, "frequency_cm-1": 24, "speed_km_per_s": 3.7, "lifetime_ps": 21, "percent_of_heat": 1.6}, {"branch": 3, "at": "q = (1/21, 1/21, 0)", "equivalent_wavevectors": 6, "frequency_cm-1": 36, "speed_km_per_s": 3.8, "lifetime_ps": 16, "percent_of_heat": 1.1}, {"branch": 3, "at": "q = (1/21, 1/21, 2/13)", "equivalent_wavevectors": 12, "frequency_cm-1": 39, "speed_km_per_s": 3.3, "lifetime_ps": 12, "percent_of_heat": 1.0}, {"branch": 2, "at": "q = (1/21, 0, 0)", "equivalent_wavevectors": 6, "frequency_cm-1": 11, "speed_km_per_s": 2.1, "lifetime_ps": 28, "percent_of_heat": 0.8}], "heat_capacity_weighted_anharmonic_linewidth_percent_of_frequency": 4.4, "cubic_forces_at_classical_thermal_displacements_percent_of_harmonic": 28, "four_phonon_percent_of_heat_carrying_phonons_scattering": 12, "tunnelling_percent_of_conductivity": 4}, "ground_state": {"method": "r²SCAN+rVV10", "program": "dft", "energy_above_hull_meV_per_atom": 114, "magnetic_order": "ferromagnetic"}, "notes_on_the_results": {"notes": ["In r²SCAN+rVV10 the crystal has no gap, or one of under 0.1 eV. Heat that electrons carry, which is most of a good metal's, is left out, and so is their scattering of phonons. In our test, InAs, InSb and black phosphorus, whose calculated gaps are under 0.1 eV, came within 13% of their measured conductivities. Cu, TiC and θ-TaN came within 15% of the lattice's part in published calculations that have that scattering, but W was 4 times as high. Al was about 2 to 3.5 times as high as published even without it. TiN, HfN, TaC and NbC, which were checked for their high values, were 4 to 9 times as high as published lattice parts.", "The conductivity would be 19% higher without four-phonon scattering, and 13% lower in the relaxation-time approximation.", "Our own correction for the longest sound waves, which phono3py's mesh samples poorly, gives 6% of the conductivity.", "The grains' walls are taken to scatter every phonon. The conductivity in grains includes 0.08 W/(m K) of tunnelling, which was calculated again with the walls' scattering added to the modes' widths. The values by axis within one grain include tunnelling.", "Tunnelling isn't calculated again for the mean values without four-phonon scattering and with one isotope of each element, but is held at 0.08 W/(m K).", "By the fitted force constants, the lowest optical mode at Γ is 115 cm⁻¹, moving the atoms mostly perpendicular to c, with 40% of its kinetic energy on Te, 37% on Cr and 24% on S; and the lowest mode of the waves that double the cell, at A, is 22 cm⁻¹, moving the atoms mostly perpendicular to c, with 61% of its kinetic energy on Te, 24% on Cr and 14% on S. Under 40 cm⁻¹ the fit can be off by tens of cm⁻¹, and can hide a weak instability. A mode can be low because its atoms are heavy, so these shares needn't show which atom is held most loosely.", "At 600 K its phonons are strongly damped. Heat then also shifts their frequencies, which is left out, and can change the value by a third or more.", "A separate calculation of its harmonic spectrum, by frozen waves, found no imaginary mode at its own wavevectors."]}, "run_times": {"this_property": ["Drawing of randomly displaced supercells: 1 s on 4 vCPUs (Intel Xeon).", "r²SCAN+rVV10 single point, 132 runs (spin-polarised): from 11 s (18 atoms, 32 k-points) to 69 s (30 atoms, 3×3×3 k-mesh) on 16 vCPUs, summing to 60 min.", "phono3py and FourPhonon, phonon Boltzmann transport with three-phonon scattering and randomly sampled four-phonon processes, after a fit of force constants to given forces (3 atoms, 5,733 three-phonon q-points): 4.8 min on 16 vCPUs (Intel Xeon).", "Together these used 17 vCPU-hours."]}}